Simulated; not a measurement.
{"material": "amorphous Si₅₅K₂₃Mg₂₂ oxide", "nominal_atomic_percent": {"K": 9.45, "Mg": 9.03, "O": 58.93, "Si": 22.59}, "how_its_cells_were_made": "The learned potential PET-MAD-S 1.6 cooled 6 melts of about 101 atoms (starting temperature 3800 to 4300 K) at 84 to 94 K/ps, with its pressure corrected to DFT's, to 45% of their starting temperature, and then to 300 K in a few ps. VASP, in r²SCAN+rVV10 without spin, then relaxed each glass's atoms and volume at 0 K. Springs kept the hot anions from pairing. So fast a quench leaves more disorder than a real glass has, and the composition may really crystallise or unmix.", "cell": "Number 4 of 6. One cell's values scatter about the glass's.", "atoms_in_the_cell": {"K": 10, "Mg": 9, "O": 60, "Si": 23}, "structure": {"method": "A learned potential's quench, last relaxed in r²SCAN+rVV10 by our DFT code.", "cubic_cell_side_angstrom": 11.525, "positions_angstrom": {"K": [[7.55, 4.42, 2.93], [7.41, 5.79, 6.58], [3.54, 2.83, 10.41], [5.73, 8.18, 0.76], [0.6, 10.34, 0.63], [9.54, 2.09, 9.47], [9.7, 7.0, 11.35], [2.81, 3.61, 6.7], [3.22, 11.33, 6.1], [3.59, 0.63, 2.11]], "Mg": [[3.69, 6.93, 3.5], [0.98, 7.11, 5.57], [9.47, 6.78, 3.98], [6.0, 1.17, 7.98], [2.39, 6.46, 8.5], [0.81, 2.01, 4.36], [11.01, 4.3, 3.28], [2.2, 7.68, 0.23], [10.61, 6.73, 8.19]], "O": [[10.55, 11.35, 7.46], [9.24, 9.01, 3.29], [5.21, 10.88, 11.51], [9.53, 1.55, 5.65], [5.48, 7.17, 5.51], [2.54, 1.35, 8.13], [0.24, 3.65, 5.2], [3.36, 3.87, 1.88], [7.46, 6.78, 3.79], [9.65, 4.92, 4.61], [0.3, 3.28, 10.61], [3.28, 5.11, 4.16], [1.03, 5.24, 2.33], [7.69, 0.03, 11.1], [2.87, 7.64, 5.15], [11.24, 5.79, 6.62], [5.17, 3.31, 3.89], [10.24, 11.39, 2.46], [2.7, 2.39, 4.02], [4.46, 9.12, 9.71], [7.38, 3.1, 5.34], [11.01, 8.9, 8.74], [9.4, 7.89, 5.65], [1.69, 1.56, 0.74], [3.82, 6.25, 7.31], [9.26, 9.7, 0.74], [1.6, 10.35, 8.39], [3.21, 6.56, 1.58], [9.78, 10.78, 9.92], [9.38, 10.59, 5.28], [6.19, 1.36, 1.2], [2.02, 4.63, 8.98], [9.5, 3.77, 6.92], [11.06, 2.41, 2.85], [11.3, 5.77, 9.79], [0.31, 0.34, 5.19], [7.78, 1.9, 7.68], [8.55, 1.86, 2.19], [7.63, 10.92, 2.35], [7.84, 8.95, 10.3], [1.26, 7.77, 7.4], [3.15, 9.37, 0.47], [0.61, 0.77, 9.97], [5.64, 10.83, 8.07], [6.48, 1.15, 3.84], [10.15, 5.95, 2.18], [5.21, 8.13, 3.16], [6.38, 8.21, 8.23], [7.13, 9.16, 4.87], [0.49, 7.69, 1.17], [1.92, 5.18, 11.43], [5.21, 1.78, 6.19], [1.83, 8.0, 9.83], [10.54, 1.48, 0.41], [0.1, 7.18, 3.85], [3.01, 11.39, 10.27], [8.72, 6.99, 8.71], [5.81, 1.59, 10.01], [8.63, 9.56, 7.92], [4.15, 8.89, 7.08]], "Si": [[3.57, 3.67, 3.56], [7.9, 8.34, 8.73], [2.43, 5.15, 1.46], [5.18, 9.35, 8.24], [10.41, 0.19, 5.84], [10.14, 1.45, 2.0], [8.5, 2.53, 6.43], [0.93, 4.73, 10.15], [1.94, 0.29, 9.1], [9.1, 10.24, 2.28], [6.34, 7.83, 4.25], [4.04, 7.44, 6.27], [0.08, 6.68, 2.33], [6.17, 0.64, 11.21], [8.76, 9.15, 4.95], [10.58, 4.52, 5.89], [0.52, 1.8, 11.27], [10.03, 10.18, 8.42], [8.59, 10.26, 10.89], [5.97, 2.31, 4.92], [1.16, 8.81, 8.61], [7.2, 0.96, 2.42], [3.89, 10.16, 10.83]]}}, "density": {"method": "The volume that VASP's r²SCAN+rVV10 gave after the learned potential's quench.", "known_error": "It was 4% from the measured density (root mean square) in 45 oxide glasses and dense films.", "g_per_cm3": 2.4}, "thermal_conductivity": {"method": "Calculated by the harmonic theory of Allen and Feldman, in r²SCAN+rVV10 without spin, by our plane-wave PAW DFT code. That relaxed the cell's atoms again at its volume, to 0.003 eV/Å, and found its force constants by perturbation theory, at 500 eV and Γ. They were interpolated to 4×4×4 wavevectors, with the long-ranged forces of the Born charges. A mode's diffusivity sums its couplings to the others by the heat flux, and we gave that sum's delta function a Gaussian's standard deviation of 1.3 meV, which is four spacings of the lower half of the modes. The modes have Bose–Einstein statistics, and the structure is frozen at every temperature. Anharmonicity, the long free paths of sound waves, any electrons' heat and a film's interfaces are left out.", "known_error": "It usually reads low, and it failed its check on films. For about 55 bulk oxide glasses at room temperature, it gave a median 0.8 of the measured value, and 0.65 to 1.1 for eight in ten. About a quarter of those were measured as diffusivities, which we multiplied by our own heat capacities. For 19 oxide and nitride films the median was 0.8 too, but that range was 0.5 to 1.6, and it predicted the changes between one laboratory's films no better than assuming none. In–Zn and In–Ga–Zn oxides read 0.45 to 0.75, and no oxide of Hf or Zr could be checked. Other temperatures are nearly unchecked, and the cold values can be much lower still, as Si₃N₄'s was at 100 K.", "at_300_k_w_per_m_k": 0.739, "along_x_y_and_z_at_300_k_w_per_m_k": [0.772, 0.692, 0.754], "by_temperature_w_per_m_k": {"100 K": 0.381, "150 K": 0.523, "200 K": 0.62, "250 K": 0.689, "300 K": 0.739, "400 K": 0.808, "500 K": 0.849, "600 K": 0.877}}, "dielectric_response": {"method": "Perturbation theory in r²SCAN+rVV10 by our DFT code, on a shifted 2×2×2 mesh, with the ions' part from the harmonic modes at Γ. One soft mode can dominate that part in a cell.", "known_error": "These weren't themselves checked against measurements. In 356 oxide cells both constants were a median 2% above those of a method in VASP, whose static constant erred by about 25% against measured oxides. That one was 1.6 to 1.8 times too high for five of nine films with much La or Zr, and only 0.4 to 0.6 of the four highest measured constants, those of Nb₂O₅, SrTa₂O₆, LaLuO₃ and a bismuth borate.", "electronic_dielectric_constant": 2.27, "static_dielectric_constant": 6.02, "mean_born_charges_e": {"K": 1.17, "Mg": 1.93, "O": -1.63, "Si": 2.99}}, "run_times": ["r²SCAN+rVV10 relaxation, perturbation theory with a field and Allen–Feldman sums in our DFT code (102 atoms): 504 s on 16 vCPUs (AMD EPYC)."]}